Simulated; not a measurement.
{"formula": "MgGa4O7", "space_group": "C2/c", "property": "point defect", "of": {"defect": "Si on Ga's site", "site": ["Ga", "8f", 0.1465, 0.0836, 0.8319]}, "method": {"name": "r²SCAN supercell at one k-point, searched from several starting structures in PBEsol, corrected for its size, and set against HSE06's band edges", "program": "VASP 6.6.1, with our DFT code for the band edges and the permittivity, and pydefect 0.10.1 for the correction"}, "notes": ["Charges from +1 to −1 were calculated, in a supercell of 96 atoms whose images lie 10.4 Å apart. There, at one mean-value k-point, away from Γ, VASP relaxed twelve defect structures with PBEsol, and then, with r²SCAN, the best at each charge that the defect held. A relaxation stops, often at its first step in the second functional, once it is predicted to gain under 4 meV more in the first or 8 meV in the second, and that gain is counted. One that runs out of steps may have up to 50 meV left. The size correction (after Kumagai and Oba) uses a static permittivity of 6 to 26 by axis. Of two sites it is on the one that is lowest at a charge of +1, by 0.42 eV in PBEsol. Its other charges were started only there, and on another site its levels may differ.", "The remaining notes are on the crystal's structure and ground state.", "The gap in r²SCAN is typically 20 to 30% too narrow, by our tests."], "caution": "Some of these results are doubtful; see the notes after them.", "values": {"host_band_gap_eV": 4.5, "stable_charges": [1, 0], "transition_levels": [{"charges": "+1/0", "above_valence_band_eV": 4.47, "below_conduction_band_eV": 0.04, "kind": "shallow donor"}], "formation_energy_with_fermi_level_at_valence_band_top_eV": {"+1": -3.48, "0": 0.99, "-1": 5.73}, "formation_energy_with_fermi_level_in_mid_gap_eV": -1.23, "growth_for_these_energies": {"favours_the_defect": "most", "chemical_potentials_from_elements_at_0_K_eV": {"Si": -2.35, "Ga": -0.18}, "in_equilibrium_with": ["the phases into which the crystal would decompose, in its place", "solid Ga₂O₃ from the Materials Project", "solid GaO from our own calculations", "solid SiO₂ from the Materials Project"]}}, "structure": {"cell": {"a": 12.581, "b": 8.856, "c": 5.471, "beta": 104.97}, "sites": [["Mg", "4e", 0, 0.2194, 0.25], ["Ga", "8f", 0.1212, 0.4359, 0.7133], ["Ga", "8f", 0.1465, 0.0836, 0.8319], ["O", "4e", 0, 0.4541, 0.25], ["O", "8f", 0.1014, 0.2414, 0.6141], ["O", "8f", 0.1053, 0.0849, 0.1302], ["O", "8f", 0.1994, 0.4364, 0.0553]], "relaxed_in": "r²SCAN", "starting_structure": "a guess, made by putting other elements into another crystal's structure, and relaxing or resizing it with learned potentials"}, "ground_state": {"method": "r²SCAN", "program": "our DFT code", "energy_above_hull_meV_per_atom": 41, "magnetic_order": "none"}, "notes_on_the_results": {"notes": ["Aligned by the mean electrostatic potential, HSE06's valence-band top lies 0.81 eV below r²SCAN's, and its conduction-band bottom 0.37 eV above r²SCAN's, whose gap is 3.33 eV with the supercell's settings. Unless it is said below, a deep level stays put while those edges move, so its depth changes by that edge's shift.", "The level (+1/0) is shallow: no deeper state of its electron was found by a search that began in PBEsol, and a hydrogen-like model with a calculated band mass of 0.33 free-electron masses binds it by roughly 0.037 eV. No negative state was found to be stable in the gap (though the crossing (+1/−1) lies only 0.10 eV inside the conduction band).", "At a charge of +1, it has 4 O at 1.64 to 1.67 Å, where Ga had 4 O at 1.83 to 1.88 Å.", "At a charge of −1 it or the atoms near it can rearrange, but the best such structure that was found misses being stable by 0.23 eV where it comes nearest: it has 4 O at 1.61 to 1.68 Å, where Ga had 4 O at 1.83 to 1.88 Å, and lies 0.4 Å off the site, and one O atom has moved 1.1 Å off its site.", "These energies put the crystal 41 meV per atom above its competing phases of other formulas, so it is taken as level with them, which narrows the chemical potentials' range or fixes them.", "At a charge of −1 the extra electrons spread widely from each of the search's usual starting structures that settled in PBEsol, whose conduction band lies too low. So four distorted starting structures were relaxed again at a k-point where that band lies 0.85 eV higher. The lowest structure that kept those electrons localised was relaxed in r²SCAN at the usual k-point, and kept them there too.", "O₂ is taken as no richer than at 1000 K and 1 bar, and all else is at 0 K. With the Fermi level less than 3.48 eV above the valence-band top its energy is below zero, so it would form until it had pushed the Fermi level back.", "Only the nearest neighbours are listed, so longer bonds may be left out. HSE06 often makes so wide a gap too narrow, by a few tenths of an eV or, in the widest, by over 2 eV, so levels may lie further from one edge or both than is given, and one just inside the true gap may be missed. The edges' error also passes into the formation energies of charged states, and of those with a shallow or localised carrier."], "on_the_method": {"known_error": "Twenty donors' levels were 0.15 eV from measured ones on average, but the seven deeper than 0.1 eV were 0.4 off and the worst 1.4; formation energies were 0.5 eV off for Schottky and Frenkel pairs, nearly all in halides, and a like calculation of neutral oxygen vacancies was 0.8 eV off."}}, "run_times": {"this_property": ["Our DFT code, r²SCAN single point (24 atoms, 36 k-points): 10 s on 4 vCPUs (Intel Xeon).", "Our DFT code, HSE06 single point with band energies (24 atoms, 30 k-points, bands at 2 k-points): 93 s on 16 vCPUs (Intel Xeon).", "Our DFT code, r²SCAN single point with band energies (24 atoms, 64 k-points, bands at 4 k-points): 21 s on 4 vCPUs (Intel Xeon).", "Our DFT code, r²SCAN DFPT Γ-point phonons, permittivity and Born charges with their ground state (24 atoms, 36 k-points, further k-points of its own for the field's response): 65 s on 16 vCPUs (AMD EPYC).", "pydefect, finite-size charge corrections, 12 runs: 2 to 4 s each on 4 vCPUs (AMD EPYC), summing to 41 s.", "Its runs, timed or not, include those on the perfect crystal, and any on an element, but not those behind its hull of competing phases."]}}